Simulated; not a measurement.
{"formula": "Sr4Au3Bi", "space_group": "I4/mmm", "property": "optical response and colour of a metal", "method": {"name": "r²SCAN", "program": "dft", "known_error": "In our tests on 21 metals, its reflectance near 633 nm missed the measured one by 4 percentage points in the median, but by 19 to 28 in copper, TiN and AuAl₂, and in an earlier test by 38 in VN."}, "notes": ["The spectrum is that of independent particles, without local fields or spin–orbit coupling. The free electrons' damping isn't calculated, but taken as 0.1 eV. The transitions between bands are smeared by 0.1 eV, and their lifetimes, which would smooth peaks and dips, are left out.", "A reflectance is a flat surface's at normal incidence, and the colour is that of its mirror reflection in daylight. They and ε are means over polarisations. The film is free-standing and has that mean ε, and the sunlight is AM1.5G. The sphere is far smaller than the wavelength, and a value for a range is a mean over photon energy.", "r²SCAN puts the filled d bands of Au too high, so any transitions from them begin too low, in a true metal by some tenths of an eV.", "The lowest plasmon is taken as the first energy at which ε₁ rises through zero with an ε₂ under 2, or under 5 if that zero is sharp. The strongest peak of energy loss can lie far higher. Over 8 eV ε₁ often grazes zero, so the plasmon can be many eV wide, and another zero could have counted. Its energy hasn't been tested against measurement."], "values": {"unscreened_plasma_energy_of_free_electrons_eV": 3.53, "least_unscreened_plasma_energy_over_polarisations_eV": 3.37, "polarisation_of_plasmon_and_onset": "none, as they are those of the mean ε", "lowest_plasmon_eV": 9.55, "interband_onset_eV": null, "reflectance_percent": {"450 nm": 47, "550 nm": 58, "633 nm": 60, "650 nm": 59}, "permittivity_at_633_nm": {"ε1": -5.6, "ε2": 21}, "interband_ε2": {"0.5 eV": 17, "0.75 eV": 8.1, "1 eV": 8.2, "1.25 eV": 14, "1.5 eV": 12, "2 eV": 18, "3 eV": 5.5, "5 eV": 4.8}, "plasmonic_quality_−ε1/ε2_at_633_nm": 0.27, "colour_CIELAB": {"L*": 81, "a*": -3, "b*": 9, "C*": 10}, "sunlight_absorbed_by_an_opaque_piece_percent": 49, "daylight_through_a_10_nm_film_percent": 31, "width_of_hyperbolic_range_eV": 0.0, "absorption_of_a_small_sphere_in_water_um2_per_um3": {"400 to 700 nm": 29, "700 to 1350 nm": 6.7}, "mean_interband_ε2_from_800_to_2500_nm": 11}, "structure": {"cell": {"a": 5.538, "c": 15.486}, "sites": [["Sr", "8g", 0, 0.5, 0.129], ["Au", "2a", 0, 0, 0], ["Au", "4e", 0, 0, 0.2452], ["Bi", "2b", 0, 0, 0.5]], "relaxed_in": "r²SCAN", "starting_structure": "a calculated one from the Alexandria database"}, "ground_state": {"method": "r²SCAN", "program": "dft", "energy_above_hull_meV_per_atom": 80, "magnetic_order": "none"}, "notes_on_the_results": {"notes": ["The free electrons' plasma energy is 3.53 eV (3.6 across c and 3.4 along c). The mean ε₁ first rises through zero at 0.96 eV, but with an ε₂ of 9.3 that is too damped to count as a plasmon. The lowest zero that is sharp, or has little loss, is the plasmon at 9.55 eV.", "Up to 8 eV, the mean ε₂ of the transitions between bands has local peaks of 27 at 1.8 eV and 6.6 at 3.9 eV. It is already over 1 at 0.3 eV, the lowest energy that is looked at, so no onset is given. A clear window, in which it stays under 1 just above the plasmon, is looked for only where the plasmon lies under 5 eV.", "At 633 nm, by axis, ε is −9.1 + 21i across c and 1.2 + 19i along c. Depending on the polarisation, it reflects 64% across c and 52% along c, a contrast of 12 points.", "Between 0.5 and 5 eV, a small sphere of it in water absorbs with its most prominent peak at 2.86 eV, where its cross-section for each volume is 52 μm² per μm³ and ε is −2.4 + 4.9i for the polarisation that absorbs most. By 5 eV that cross-section has risen further, to 78. The sphere's plasmon needs ε₁ near −3.5 and a small ε₂.", "From 3.93 eV to 4.36 eV, ε₁ is negative for one polarisation and positive for another, and that is the widest of several such stretches. But to count as hyperbolic it has to be larger in size than ε₂ in both, and no such range is 0.05 eV wide. Within that stretch it comes nearest at 4.03 eV, where ε is 1.0 + 5.9i across c and −1.3 + 7.6i along c."]}, "run_times": {"this_property": ["r²SCAN single point with independent-particle optics (8 atoms, 243 k-points, 142 bands, k·p interpolation between the k-points): 74 s on 4 vCPUs (AMD EPYC)."]}}